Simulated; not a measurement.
{"step": "NHNH* → 2 NH*", "face": "ε-TaN(10-11)", "about": "Part of a network of reactions for the thermal atomic layer deposition of TaN on itself. The slab was cut from the crystal at rev-vdW-DF2's lattice (a = 5.210, c = 2.913 Å), and is 9.2 Å thick, with its lowest 58% of atoms held and N outermost. In rev-vdW-DF2 it had the lowest surface energy of 12 endings with the film's own formula, of 4 low-index faces that aren't polar, each in its smallest cell. In rev-vdW-DF2's tests of this slab with Cl, CO and an adatom, a finer k-mesh than the energies' moved an energy of adsorption by up to 0.02 eV (0.7%), a wider cell (where the site was the same) by 0.006 eV (0.3%), and more held layers by 0.03 eV (1.1%), where the percentages are of those energies' mean size. Vibrations are taken on a rigid slab, so by the reduced mass the stretch of a bond to one of its N, other than H's, can be a quarter or more too low. The film is taken to be this form of the crystal, though it may grow in another, or be amorphous.", "method": "Plane-wave PAW DFT in our DFT code. rev-vdW-DF2 made the structures and vibrations, from starts that learned potentials proposed, and r²SCAN+rVV10, optB88-vdW and RPBE are single points on those structures. optB88-vdW is close kin to rev-vdW-DF2, so their agreement shows little, and RPBE has no dispersion, so it binds large fragments too weakly. A star marks what is adsorbed. Each fragment is alone in its cell on a clean face, where a film that grows is crowded and rough. Energies are electronic, with no zero-point energy unless they say so. The slab is Ta48N48, with its lowest 56 atoms held, in a cell of 1.12 nm² by 25 Å, with a dipole correction. Its k-mesh is 2×2 shifted for structures and 3×3 shifted for energies, which are extrapolated from a Gaussian smearing of 0.2 eV. Each energy had a search for lower electronic states. rev-vdW-DF2's also tested for a magnet, and the other methods have spin only where it found one. Wavenumbers are with the slab held still, so by the reduced mass the stretch of a bond to one of its atoms is too low, by up to about half where that atom is much the lighter. Reactants and products are each at their lowest found, and apart, from runs that aren't among those timed here. Free molecules and solids were relaxed in rev-vdW-DF2 too, in cells and meshes of their own, and each method has one cutoff for them and the slab. Atoms count as bonded within 1.22 times the sum of their covalent radii plus 0.1 Å, and hollows of different stacking aren't told apart.", "search": "The learned potential PET-MAD began 18 scans and 40 guesses with the bonds half made, and refined the lowest, which it also tried at 24 other places. Another learned potential climbed from 32 copies of the lowest tops. DFT tried 2 of the lowest paths, and a lower one may exist. Moves between sites and conformers are taken to be faster than the step. One calculator jumped between all these structures, which is the likely cause of any warning on its trajectory's energy.", "known_errors": ["Against 15 barriers of small molecules on Ru, Rh, Ir and NiAl, derived from measurements (three are those of functionals that match molecular beams, one of them RPBE), the mean absolute error was 0.41 eV (46% of the mean size) in rev-vdW-DF2, 0.50 (55%) in r²SCAN+rVV10, 0.35 (39%) in optB88-vdW and 0.16 (18%) in RPBE. On average rev-vdW-DF2 put the 7 from the gas 0.56 eV (77%) too low, the 5 splittings on the surface 0.29 eV (31%) too low and the 3 recombinations 0.28 eV (22%) too high. In rev-vdW-DF2, 29 differences between them of over 0.2 eV (0.87 on average) were 58% off, and 86% had the right sign. So rev-vdW-DF2 missed our pass mark (0.2 eV and 25%, with differences under 50% off and 85% right in sign). RPBE met it. Trends between faces are barely tested. No measured case had a halogen, a precursor or a large ligand, or was on Mo or a silicide.", "A random 162 steps were searched again on PET-MAD alone, about three times as hard and from another seed. In rev-vdW-DF2 its top was over 0.1 eV lower (about 14% of a typical barrier) in 24, and that much higher in 11. Only 10 of the lower ones were converged saddles that lead to the products, and those were at most 0.5 eV lower.", "As a test of the program alone, VASP made r²SCAN+rVV10 single points on the same structures for 1099 steps of smaller fragments without spin. Its barriers differed from our DFT code's by a mean 0.004 eV (0.6% of their mean size), and by at most 0.03."], "outcome": "The top is a saddle that was converged on DFT's forces, with a negative curvature along its mode. DFT relaxations from its two sides gave the structures before and after it. Those could stop at 0.05 eV/Å, so either may be a shelf and no true minimum.", "top_above_the_reactants_eV": {"rev-vdW-DF2": 0.92, "r²SCAN+rVV10": 0.89, "optB88-vdW": 0.86, "RPBE": 0.93, "range": "0.07 eV, 8% of their mean size (0.06 eV without RPBE)"}, "top_above_the_free_molecule_eV": {"rev-vdW-DF2": -3.63, "r²SCAN+rVV10": -4.04, "optB88-vdW": -3.7, "RPBE": -2.66, "range": "1.38 eV, 39% of their mean size (0.41 eV without RPBE)", "signs": "agree"}, "reaction_energy_eV": {"rev-vdW-DF2": -1.96, "r²SCAN+rVV10": -2.06, "optB88-vdW": -2.08, "RPBE": -2.06, "range": "0.12 eV, 6% of their mean size (0.12 eV without RPBE)", "signs": "agree"}, "rates": {"about": "By transition-state theory, at kT/h over the highest in free energy of the top and the two sides, with no tunnelling, diffusion or count of equivalent paths. Where two fragments meet, a constant is per site, and is to be multiplied by both coverages. The adsorbate's atoms vibrate harmonically on a rigid slab, with imaginary modes and those under 50 cm⁻¹ raised to that, which understates the entropy of what is loosely bound.", "°C": [200, 300, 400], "forward": {"rev-vdW-DF2_zero_point_change_to_the_top_eV": -0.12, "rev-vdW-DF2_prefactor_over_the_top_at_300_°C_per_s": "1.7e+13", "log10_rate_constant_per_s": {"rev-vdW-DF2": [4.6, 6.2, 7.3], "r²SCAN+rVV10": [4.9, 6.5, 7.5], "optB88-vdW": [5.3, 6.7, 7.8], "RPBE": [4.5, 6.1, 7.3], "range": [0.8, 0.6, 0.5], "range_without_RPBE": [0.7, 0.5, 0.5]}}, "backward": {"rev-vdW-DF2_zero_point_change_to_the_top_eV": -0.03, "rev-vdW-DF2_prefactor_over_the_top_at_300_°C_per_s": "4.8e+12", "log10_rate_constant_per_s": {"rev-vdW-DF2": [-17.7, -12.4, -8.6], "r²SCAN+rVV10": [-18.5, -13.0, -9.2], "optB88-vdW": [-18.3, -12.9, -9.0], "RPBE": [-18.9, -13.4, -9.5], "range": [1.2, 1.0, 0.9], "range_without_RPBE": [0.8, 0.6, 0.6]}}, "from_the_gas": {"about": "Of an ideal gas that is trapped at every collision, and then either leaves or takes this step, on 15 sites a nm².", "collisions_per_site_and_s_at_10_Pa": [15000.0, 13000.0, 12000.0], "log10_chance_per_collision": {"rev-vdW-DF2": [0.0, 0.0, 0.0], "r²SCAN+rVV10": [0.0, 0.0, 0.0], "optB88-vdW": [0.0, 0.0, 0.0], "RPBE": [0.0, 0.0, 0.0], "range": [0.0, 0.0, 0.0], "range_without_RPBE": [0.0, 0.0, 0.0]}}}, "in_rev-vdW-DF2": {"apart": {"NHNH*": "N to 2 Ta (×2)", "NH*": "N to 3 Ta"}, "along_the_path": {"before": {"eV_against_the_top_on_the_structures_mesh": -0.92, "parting_N1–N3_Å": 1.45, "bonded": "N to 2 Ta (×2)"}, "top": {"eV_against_the_top_on_the_structures_mesh": 0.0, "parting_N1–N3_Å": 2.0, "bonded": "N to 2 Ta (×2)"}, "after": {"eV_against_the_top_on_the_structures_mesh": -0.78, "parting_N1–N3_Å": 2.71, "bonded": "N to 3 Ta; N to 2 Ta"}}, "at_the_top": {"bonds_to_the_slab_Å": {"N1–Ta(s)": [2.05, 2.06], "N3–Ta(s)": [2.12, 2.19]}, "own_bonds_Å": {"N1–H2": 1.02, "N3–H4": 1.02}, "bader_charge_e": -1.41, "bader_charges_e": {"N1": -1.09, "H2": 0.38, "N3": -1.07, "H4": 0.37}, "work_function_eV": {"clean": 4.28, "with_it": 3.94}, "d_band_centre_of_the_bonded_atoms_when_clean_eV": 0.94, "moment_of_the_cell_μB": 0.45, "largest_move_of_a_slab_atom_Å": 0.17, "wavenumbers_cm-1": "441i 195 303 391 455 504 547 599 759 797 3409 3416", "structure_Å": "N1 0.00 0.00 0.48; H2 0.37 -0.05 1.44; N3 -1.98 0.15 0.75; H4 -2.15 0.19 1.76; Ta(s) 0.53 -1.00 -1.23; Ta(s) -0.87 1.61 -0.45; Ta(s) -3.03 -0.89 -0.75"}}, "notes": ["No barrier was sought between the gas and its adsorbed state."], "run_times": ["a search for a fragment's poses with the learned potential PET-MAD (100 atoms): 305 s on 16 vCPUs (Intel Xeon).", "a search for a step's saddles with the learned potential PET-MAD (100 atoms): 671 s on 16 vCPUs (AMD EPYC).", "rev-vdW-DF2 search for a saddle and its ends in our DFT code, with the learned potential PET-MAD choosing the steps (100 atoms): 1,006 s on 16 vCPUs (Intel Xeon).", "rev-vdW-DF2 relaxation of a slab in our DFT code (96 atoms): 72 s on 16 vCPUs (AMD EPYC).", "rev-vdW-DF2 single point on a slab in our DFT code, with a search for lower electronic states, 3 runs (96 to 100 atoms): 51 to 1,028 s each on 16 vCPUs (AMD EPYC, Intel Xeon).", "r²SCAN+rVV10 single point on a slab in our DFT code, with a search for lower electronic states, 2 runs (96 to 100 atoms): 514 to 2,931 s each on 16 vCPUs (AMD EPYC, Intel Xeon).", "optB88-vdW single point on a slab in our DFT code, with a search for lower electronic states, 2 runs (96 to 100 atoms): 78 to 695 s each on 16 vCPUs (AMD EPYC, Intel Xeon).", "RPBE single point on a slab in our DFT code, with a search for lower electronic states, 2 runs (96 to 100 atoms): 153 to 606 s each on 16 vCPUs (AMD EPYC, Intel Xeon).", "searches for saddles and their ends with a learned potential, and not DFT (100 atoms): 30 s on one shared H100.", "rev-vdW-DF2 force constants of an adsorbate by finite differences in our DFT code (100 atoms): 459 s on 16 vCPUs (AMD EPYC)."]}